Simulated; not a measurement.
{"formula": "Co8Cu", "space_group": "I4/mmm", "property": "relaxed structure and formation energy", "method": {"name": "r²SCAN", "program": "dft", "known_error": "On magnetic metals in our tests, it missed measured formation enthalpies by 0.08 eV per atom and volumes by 2% on average. Its competing phases and elements may have used any of our builds. Put on one zero, their energies agreed within 0.13 meV per atom in nine of ten, but about one magnetic run in fifty ended in another state."}, "notes": ["A learned potential took the relaxation's first steps, and DFT finished it. No distortion of lower symmetry was looked for, except any that an order of spins or orbitals brings, so the crystal may be unstable against one.", "The hull is built from a list of measured and predicted phases of these elements, in the same method. Most of those were relaxed by a learned potential and then loosely by DFT, which in a few left the potential's cell as it was.", "In our tests the cohesive energies of 22 transition metals missed by 0.4 eV per atom on average, and a compound carries its elements' errors in proportion.", "The states at the Fermi level are averaged over about 0.1 eV.", "A label such as Co1 counts that element's sites, in the structure's order.", "The formation energy is relative to ferromagnetic fcc Co (lower in r²SCAN than its usual form) and fcc Cu.", "Our list of phases has no other structure of this formula, so none was compared.", "r²SCAN puts the magnetic metals Cr, Fe and Co too low in energy beside many of their compounds, so one that has been made can seem unstable, most of all where that element is among its competing phases. In our tests, the formation energies of CoSb, Co₂P, Zr₂Co, HfCo₂, FeGe, FeSi and Cr₃Si lay about 0.1 to 0.2 eV per atom above measured ones, but those of Pt's alloys with Cr or Fe (CrPt₃, FePt, FePt₃ and Fe₃Pt) lay about as far below.", "r²SCAN can give a metal moments that are too large, or that the real one lacks, and can choose the wrong order."], "values": {"formation_energy_eV_per_atom": 0.053, "energy_above_hull_meV_per_atom": 53, "cohesive_energy_eV_per_atom": 4.58, "band_gap_eV": 0.0, "states_at_fermi_level_per_eV_per_atom": 0.62, "unenhanced_sommerfeld_coefficient_mJ_per_K2_per_mol_of_atoms": 1.45, "density_g_per_cm3": 9.06, "volume_Å3_per_atom": 10.9, "magnetic_order": "ferromagnetic", "kind_of_order_is_decided_in_this_method": true, "net_moment_μB_per_formula_unit": 14.75, "dimensions_of_bonding": 3, "is_polar": false, "nearest_neighbours_Å": {"Co–Co": 2.45, "Co–Cu": 2.49}, "neighbours": {"Co1": "10 Co at 2.46 to 2.51 Å and 2 Cu at 2.51 Å [cuboctahedron]", "Co2": "11 Co at 2.45 to 2.50 Å and 1 Cu at 2.49 Å [cuboctahedron]", "Cu": "12 Co (4 at 2.49 and 8 at 2.51 Å) [cuboctahedron]"}, "shortest_distances_of_other_pairs_Å": {"Cu–Cu": 3.55}, "lowest_mixture_of_other_formulas": [{"formula": "Co", "share_of_atoms": 0.889}, {"formula": "Cu", "share_of_atoms": 0.111}], "energy_above_that_mixture_meV_per_atom": 53}, "structure": {"cell": {"a": 7.435, "c": 3.549}, "sites": [["Co", "8h", 0.3314, 0.3314, 0], ["Co", "8i", 0.3354, 0, 0], ["Cu", "2a", 0, 0, 0]], "relaxed_in": "r²SCAN", "before_relaxation": {"source": "a calculated one from the Alexandria database", "space_group": "I4/mmm", "cell": {"a": 7.478, "c": 3.545}, "sites": [["Co", "8h", 0.3304, 0.3304, 0], ["Co", "8i", 0.3371, 0, 0], ["Cu", "2a", 0, 0, 0]]}}, "notes_on_the_results": {"notes": ["The relaxed crystal is itself among the listed phases, one from Alexandria."]}, "run_times": {"relaxation_and_ground_state": ["The learned potential PET-OMat, first guess at the structure, which DFT may not use (9 atoms): 13 s on 4 vCPUs (AMD EPYC).", "r²SCAN single point, 11 runs: from 5 s (9 atoms, 320 k-points, light settings) to 2.1 min (9 atoms, 320 k-points, spin-polarised, light settings) on 4 vCPUs, summing to 6.0 min.", "r²SCAN single point, 5 runs (spin-polarised): from 13 s (18 atoms, 450 k-points) to 1.7 min (36 atoms, 250 k-points) on 16 vCPUs, summing to 3.1 min.", "r²SCAN relaxation, 4 runs (spin-polarised): from 13 s (9 atoms, 375 k-points, 7 steps) to 68 s (36 atoms, 96 k-points, 8 steps) on 16 vCPUs (AMD EPYC), summing to 2.2 min.", "r²SCAN relaxation (18 atoms, 192 k-points, spin-polarised, 7 steps): 70 s on 4 vCPUs (Intel Xeon 6975P-C).", "r²SCAN single point with band energies (9 atoms, 1,029 k-points, bands at 229 k-points, spin-polarised): 64 s on 4 vCPUs (Intel Xeon 6975P-C).", "Together these used 2.0 vCPU-hours."]}}